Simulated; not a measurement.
{"formula": "YCo2Ga2B", "space_group": "P4/mmm", "property": "relaxed structure and formation energy", "method": {"name": "r²SCAN", "program": "dft", "known_error": "On magnetic metals in our tests, it missed measured formation enthalpies by 0.08 eV per atom and volumes by 2% on average. Its competing phases and elements may have used any of our builds. Put on one zero, their energies agreed within 0.13 meV per atom in nine of ten, but about one magnetic run in fifty ended in another state."}, "notes": ["A learned potential took the relaxation's first steps, and DFT finished it. No distortion of lower symmetry was looked for, except any that an order of spins or orbitals brings, so the crystal may be unstable against one.", "The hull is built from a list of measured and predicted phases of these elements, in the same method. Most of those were relaxed by a learned potential and then loosely by DFT, which in a few left the potential's cell as it was.", "In our tests the cohesive energies of 22 transition metals missed by 0.4 eV per atom on average, and a compound carries its elements' errors in proportion.", "The states at the Fermi level are averaged over about 0.1 eV.", "Our list of phases has no other structure of this formula, so none was compared.", "r²SCAN puts the magnetic metals Cr, Fe and Co too low in energy beside many of their compounds, so one that has been made can seem unstable, most of all where that element is among its competing phases. In our tests, the formation energies of CoSb, Co₂P, Zr₂Co, HfCo₂, FeGe, FeSi and Cr₃Si lay about 0.1 to 0.2 eV per atom above measured ones, but those of Pt's alloys with Cr or Fe (CrPt₃, FePt, FePt₃ and Fe₃Pt) lay about as far below.", "r²SCAN can give a metal moments that are too large, or that the real one lacks, and can choose the wrong order."], "values": {"formation_energy_eV_per_atom": -0.472, "energy_above_hull_meV_per_atom": 19, "cohesive_energy_eV_per_atom": 4.71, "band_gap_eV": 0.0, "states_at_fermi_level_per_eV_per_atom": 0.37, "unenhanced_sommerfeld_coefficient_mJ_per_K2_per_mol_of_atoms": 0.86, "density_g_per_cm3": 7.08, "volume_Å3_per_atom": 13.96, "magnetic_order": "ferromagnetic", "kind_of_order_is_decided_in_this_method": true, "net_moment_μB_per_formula_unit": 1.71, "dimensions_of_bonding": 3, "is_polar": false, "nearest_neighbours_Å": {"Co–B": 1.97, "Co–Ga": 2.43, "Y–B": 2.69}, "neighbours": {"Y": "2 B at 2.69 Å (180° apart) and 8 Ga at 3.06 Å", "Co": "2 B at 1.97 Å (180° apart), 4 Ga at 2.43 Å and 4 Co at 2.79 Å", "Ga": "4 Co at 2.43 Å, 1 Ga at 2.53 Å and 4 Y at 3.06 Å [1 more Ga at 2.85 Å]", "B": "4 Co at 1.97 Å and 2 Y at 2.69 Å [BCo₄Y₂ octahedron]"}, "shortest_distances_of_other_pairs_Å": {"Y–Co": 3.34, "Y–Y": 3.95}, "lowest_mixture_of_other_formulas": [{"formula": "YCo4B4", "space_group": "P4_2/n", "share_of_atoms": 0.375, "formation_energy_eV_per_atom": -0.441, "structure_is_by_analogy": true}, {"formula": "YGa2", "space_group": "P6/mmm", "share_of_atoms": 0.312, "formation_energy_eV_per_atom": -0.773, "structure_is_from": "the Materials Project"}, {"formula": "YCo6Ga6", "space_group": "Immm", "share_of_atoms": 0.271, "formation_energy_eV_per_atom": -0.31, "structure_is_from": "the Materials Project"}, {"formula": "Co", "share_of_atoms": 0.042}], "energy_above_that_mixture_meV_per_atom": 19}, "structure": {"cell": {"a": 3.947, "c": 5.377}, "sites": [["Y", "1a", 0, 0, 0], ["Co", "2e", 0, 0.5, 0.5], ["Ga", "2h", 0.5, 0.5, 0.2351], ["B", "1b", 0, 0, 0.5]], "relaxed_in": "r²SCAN", "before_relaxation": {"source": "a calculated one from the Alexandria database", "space_group": "P4/mmm", "cell": {"a": 3.959, "c": 5.44}, "sites": [["Y", "1a", 0, 0, 0], ["Co", "2e", 0, 0.5, 0.5], ["Ga", "2h", 0.5, 0.5, 0.2338], ["B", "1b", 0, 0, 0.5]]}}, "notes_on_the_results": {"notes": ["The formation energy is relative to hcp Y (ferromagnetic in r²SCAN, unlike the real metal; the moments lower that metal by about 40 meV per Y atom), ferromagnetic fcc Co (lower in r²SCAN than its usual form), α-Ga and α-rhombohedral B."]}, "run_times": {"relaxation_and_ground_state": ["The learned potential PET-OMat, first guess at the structure, which DFT may not use (6 atoms): 12 s on 4 vCPUs (AMD EPYC).", "r²SCAN single point, 13 runs: from 6 s (6 atoms, 96 k-points, spin-polarised) to 23 s (12 atoms, 200 k-points, spin-polarised, light settings) on 4 vCPUs (AMD EPYC), summing to 3.0 min.", "r²SCAN single point, 5 runs (spin-polarised): from 10 s to 21 s (both of those: 24 atoms, 128 k-points, light settings) on 16 vCPUs (AMD EPYC), summing to 78 s.", "r²SCAN relaxation, 4 runs (spin-polarised): from 10 s (6 atoms, 490 k-points, 5 steps) to 23 s (12 atoms, 588 k-points, 5 steps) on 16 vCPUs (AMD EPYC), summing to 64 s.", "r²SCAN single point with band energies (6 atoms, 1,176 k-points, bands at 234 k-points, spin-polarised): 14 s on 16 vCPUs (AMD EPYC).", "Together these used 55 vCPU-minutes."]}}